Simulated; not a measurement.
{"formula": "Ho2PdGe6", "space_group": "Amm2", "property": "optical response and colour of a metal", "method": {"name": "r²SCAN", "program": "our DFT code", "known_error": "In our tests on 21 metals, its reflectance near 633 nm missed the measured one by 4 percentage points in the median, but by 19 to 28 in copper, TiN and AuAl₂, and in an earlier test by 38 in VN."}, "notes": ["The spectrum is that of independent particles, without local fields or spin–orbit coupling. The free electrons' damping isn't calculated, but taken as 0.1 eV. The transitions between bands are smeared by 0.1 eV, and their lifetimes, which would smooth peaks and dips, are left out.", "A reflectance is a flat surface's at normal incidence, and the colour is that of its mirror reflection in daylight. They and ε are means over polarisations. The film is free-standing and has that mean ε, and the sunlight is AM1.5G. The sphere is far smaller than the wavelength, and a value for a range is a mean over photon energy.", "The 4f electrons of Ho are held in the core, so every transition from or to them is missing.", "The lowest plasmon is taken as the first energy at which ε₁ rises through zero with an ε₂ under 2, or under 5 if that zero is sharp. The strongest peak of energy loss can lie far higher. Over 8 eV ε₁ often grazes zero, so the plasmon can be many eV wide, and another zero could have counted. Its energy hasn't been tested against measurement.", "The remaining notes are on the crystal's structure and ground state.", "A real form can lie above another if it is made at high pressure or temperature. DFT can also misrank two forms, as r²SCAN puts rutile above anatase, and hcp Co above bcc.", "Ho is calculated as trivalent, with its 4f electrons held in the core, so their moment and levels are left out. Its PAW file is pslibrary's, regenerated with an added f projector that was set by agreement with VASP."], "caution": "The crystal's structure or ground state is in some doubt; see the notes after the results.", "values": {"unscreened_plasma_energy_of_free_electrons_eV": 4.15, "least_unscreened_plasma_energy_over_polarisations_eV": 2.47, "polarisation_of_plasmon_and_onset": "along b", "lowest_plasmon_eV": 15.76, "interband_onset_eV": null, "reflectance_percent": {"450 nm": 56, "550 nm": 60, "633 nm": 61, "650 nm": 61}, "permittivity_at_633_nm": {"ε1": -2.8, "ε2": 23}, "interband_ε2": {"0.5 eV": 63, "0.75 eV": 54, "1 eV": 44, "1.25 eV": 34, "1.5 eV": 30, "2 eV": 22, "3 eV": 17, "5 eV": 8.0}, "plasmonic_quality_−ε1/ε2_at_633_nm": 0.12, "colour_CIELAB": {"L*": 82, "a*": 0, "b*": 3, "C*": 3}, "sunlight_absorbed_by_an_opaque_piece_percent": 38, "daylight_through_a_10_nm_film_percent": 22, "width_of_hyperbolic_range_eV": 0.0, "absorption_of_a_small_sphere_in_water_um2_per_um3": {"400 to 700 nm": 13, "700 to 1350 nm": 3.8}, "mean_interband_ε2_from_800_to_2500_nm": 44}, "structure": {"cell": {"a": 4.062, "b": 3.995, "c": 21.849}, "sites": [["Ho", "2a", 0, 0, 0], ["Ho", "2a", 0, 0, 0.3374], ["Pd", "2b", 0.5, 0, 0.5578], ["Ge", "2a", 0, 0, 0.6229], ["Ge", "2a", 0, 0, 0.7359], ["Ge", "2b", 0.5, 0, 0.1242], ["Ge", "2b", 0.5, 0, 0.2375], ["Ge", "2b", 0.5, 0, 0.4478], ["Ge", "2b", 0.5, 0, 0.8775]], "relaxed_in": "r²SCAN", "starting_structure": "a calculated one from the Materials Project"}, "ground_state": {"method": "r²SCAN", "program": "our DFT code", "energy_above_hull_meV_per_atom": 84, "magnetic_order_without_4f_moments": "none"}, "notes_on_the_results": {"notes": ["The free electrons' plasma energy is 4.15 eV (4.5 along a, 5.0 along b and 2.5 along c). The plasmon is given for light polarised along b, where the crystal conducts best. With the transitions between bands, the lowest plasmon lies at 15.76 eV, where that polarisation's ε₁ rises through zero and ε₂, with the free electrons' part, is 0.39.", "For light polarised along b, the ε₂ of the transitions between bands is already over 1 at 0.3 eV, the lowest energy that is looked at, so no onset is given. A clear window, in which it stays under 1 just above the plasmon, is looked for only where the plasmon lies under 5 eV.", "At 633 nm, by axis, ε is −10 + 24i along a, −12 + 23i along b and 14 + 21i along c. Depending on the polarisation, it reflects 66% along a, 67% along b and 49% along c, a contrast of 18 points.", "The absorption of a small sphere of it in water has no strong, clear peak between 0.5 and 5 eV, but rises to 65 μm² per μm³ by 5 eV. The sphere's plasmon needs ε₁ near −3.5 and a small ε₂.", "From 0.32 eV to 3.24 eV, ε₁ is negative for one polarisation and positive for another. But to count as hyperbolic it has to be larger in size than ε₂ in both, and no such range is 0.05 eV wide. Within that stretch it comes nearest at 1.11 eV, where ε is −24 + 41i along a, −11 + 50i along b and 15 + 25i along c.", "The remaining notes are on the crystal's structure and ground state.", "The crystal lies 84 meV per atom above another structure of this formula, one built by analogy with a form of Dy₂PdGe₆, in space group Cmce."]}, "run_times": {"this_property": ["Our DFT code, r²SCAN single point with independent-particle optics (9 atoms, 432 k-points, 67 empty bands): 25 min on 4 vCPUs (AMD EPYC)."]}}